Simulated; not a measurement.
{"material": "perovskite SrHfO₃ with 1 In for Hf and 1 Nb for Hf in 8 formula units, in the lowest arrangement found, stress-free", "wanted": "its permittivity, soft modes and gap, as a capacitor's dielectric", "series": ["perovskite SrMO₃ with 1 In for M and 1 Nb for M in 8 formula units, in the lowest arrangement found, stress-free: M changes", "perovskite SrHfO₃ with 1 M for Hf and 1 Nb for Hf in 8 formula units, in the lowest arrangement found, stress-free: M changes", "perovskite SrHfO₃ with 1 In for Hf and 1 M for Hf in 8 formula units, in the lowest arrangement found, stress-free: M changes", "perovskite SrHfO₃ with 1 In for Hf in 8 formula units, made neutral, in the lowest arrangement found, stress-free: what makes it neutral changes", "perovskite AHfO₃ with 1 In for Hf and 1 Nb for Hf in 8 formula units, in the lowest arrangement found, stress-free: A changes"], "method": "Plane-wave PAW DFT in VASP 6.6.1 (a patched build, r10), at 0 K and without spin, in a neutral periodic cell, Sr₈Hf₆InNbO₂₄. It has a cutoff of 600 eV, mostly the GW potentials, a correction for Pulay stress, and 8 k-points, moved a quarter of a step off Γ. The learned potential PET-MAD relaxed all 3 distinct arrangements of the added and missing atoms. It then searched for distortions from 40 shaken starts, and PBEsol relaxed its lowest 2 minima and went on from the lowest. As the cell repeats, its added Nb and In atoms form endless rows of sites under 4 Å apart. Each functional relaxed the atoms and the lattice itself, and went on downhill wherever a vibration at Γ was unstable, alone or with a strain, whose stiffness was taken from the learned potential. So only distortions with this cell's period were tried. Force constants are by central differences: along all 117 directions in PBEsol, and along the soft and polar ones (17 in r²SCAN+rVV10 and 23 in the LDA) in the others, with PBEsol's between the rest. Optical permittivities and Born charges are by perturbation theory, which VASP doesn't have for meta-GGAs. So each permittivity that is labelled r²SCAN+rVV10 has that functional's structure and forces, but PBEsol's optical part and Born charges on that structure. For fields of 1 MV/cm, the atoms are relaxed at fixed strain under the field's forces on their zero-field Born charges, with the symmetry that the field leaves. Gaps are on a finer mesh through Γ. A hybrid's is for the r²SCAN+rVV10 structure, as PBEsol's gap there plus the hybrid's change from it on a coarse mesh. The dielectric-dependent hybrid is PBE0 with its share of exact exchange set to 1 over PBEsol's mean optical permittivity there.", "definitions": "Permittivities are relative and at fixed strain, for one domain with classical ions at 0 K, and have no part from moving walls, hopping defects or carriers. a, b and c are the conventional axes of the ideal perovskite structure, as this cell deforms them. Where it shears them, values along a, b and c are along the three perpendicular directions that lie nearest to them. A mean is a third of the trace. A numerical range is for every force constant being 0.1 eV/Å² stiffer or softer, and a permittivity is given as over a value where a direction that carries a dipole is too flat to resolve. The permittivity between two fields is the change in electric displacement over the change in field, each applied to the relaxed cell. An axis's soft mode is the lowest transverse vibration that gives at least a tenth of the ions' permittivity along it, or else the one that gives most. Where several give about a tenth, a slight change in the forces can change which that is. A negative frequency is an imaginary one. A polar distortion is one that allows a polarisation which the ions on their ideal sites wouldn't, and may be only a dopant's off-centring. Shifts are from the nearest ideal sites, less the anions' mean shift. Their polarisation has no part from the electrons, and includes that of the atoms that move around a dopant or vacancy, which isn't ferroelectricity. Space groups hold within 0.012 Å, and coordinations are Hoppe's effective ones. A cell's framework is the bonds of the cations on Hf's sites, up to 1.3 times each one's mean length. The cell counts as its phase while it keeps most of the ideal framework's bonds, gains few others, and keeps roughly its shape, so it may be tilted, distorted, or rebuilt around a dopant.", "known_errors": ["Against measurements, where the first method is judged by marks that were set beforehand. In these checks alone, a cell with any polar distortion counts as having a 1/ε of 0, since none of the measured crystals is ferroelectric.", "1/ε of zirconates, hafnates, scandates and like perovskites at room temperature, in r²SCAN+rVV10, PBEsol and the LDA: 22 values are off by a mean 10%, 13% and 11%, or with signs −2.5%, −8% and −2.3% (mark 20%). That passes.", "1/ε between undoped oxides or their axes, in r²SCAN+rVV10, PBEsol and the LDA: 20 changes are off by 23%, 24% and 26% of their mean size (mark 50%); the sign is right in 20, 20 and 20 of 20 (mark 80%). That passes. Scored again afterwards, with each polar cell's own permittivity: 20 changes are off by 24%, 26% and 26% of their mean size; the sign is right in 20, 19 and 20 of 20.", "1/ε with doping or alloying, in rutile, perovskites and MgO, where Al in rutile has only a sign, in r²SCAN+rVV10, PBEsol and the LDA: 7 changes are off by 132%, 122% and 136% of their mean size (mark 50%); the sign is right in 8, 5 and 7 of 10 (mark 80%). That misses. Scored again afterwards, with each polar cell's own permittivity: 7 changes are off by 62%, 72% and 63% of their mean size; the sign is right in 8, 6 and 7 of 10.", "The permittivity in a field has no check against measurements for such oxides.", "Undoped oxides' soft modes at room temperature, in r²SCAN+rVV10, PBEsol and the LDA: 11 values are off by a mean 17%, 27% and 15%, or with signs −14%, −27% and −9% (mark 15%). That misses.", "Undoped oxides' lattice constants at room temperature, in r²SCAN+rVV10, PBEsol and the LDA: 12 values are off by a mean 0.2%, 0.3% and 1.2%, or with signs −0.2%, −0.3% and −1.2% (mark 0.5%). That passes.", "Undoped oxides' optical permittivity, which for the first method is PBEsol's on its structure, in r²SCAN+rVV10, PBEsol and the LDA: 7 values are off by a mean 15%, 16% and 15%, or with signs 15%, 16% and 15% (mark 10%). That misses.", "Undoped oxides' gaps, mostly optical ones, in HSE06, the dielectric-dependent hybrid, r²SCAN+rVV10, PBEsol and the LDA: 18 values are off by a mean 8%, 6%, 29%, 42% and 40%, or with signs −2.6%, 3.0%, −29%, −42% and −40% (mark 10%); 11 changes are off by 38%, 20%, 38%, 48% and 43% of their mean size (mark 50%); the sign is right in 10, 11, 10, 9 and 10 of 11 (mark 80%). That passes.", "A ferroelectric cell's permittivity is that of one frozen domain. So a dopant or strain that makes it more polar can lower it here, and yet raise it at room temperature, by bringing the Curie point nearer. No such permittivity has a check against measurements.", "A finer k-mesh moved a soft mode's force constant by up to 0.1 eV/Å² in rutile, anatase and SrTiO₃, which is about 3% of a permittivity of 100, and 30% of one of 1,000. Equivalent axes can differ by as much. Four cases were repeated whole on finer meshes, which moved their gaps by under 1%.", "In the first 63 repeats in Quantum ESPRESSO, with other potentials, PBEsol's 1/ε differed by a median 3%. Soft crystals differed more: KTaO₃'s permittivity was about 330 here and 2,500 there, and BaO's 109 and 75.", "A doped cell is one arrangement, and not an average over them. So the arrangement, and the cell's shape, can decide the sign of a change, and of a trend with the share.", "The learned potential slightly favours polar forms. Of the first 135 cells that were searched again from another seed, two ended lower, by 1 and 4 meV per formula unit. "], "static_permittivity_along_a_b_c": {"r²SCAN+rVV10": [35.0, 27.0, 33.8], "PBEsol": [39.4, 29.0, 37.1], "LDA": [34.5, 26.7, 32.2]}, "mean_static_permittivity": {"r²SCAN+rVV10": 31.9, "PBEsol": 35.2, "LDA": 31.2}, "principal_static_permittivities": {"r²SCAN+rVV10": [26.2, 34.4, 35.1], "PBEsol": [28.3, 37.7, 39.5], "LDA": [26.1, 32.7, 34.7]}, "optical_permittivity_along_a_b_c": {"PBEsol on the r²SCAN+rVV10 structure": [4.53, 4.53, 4.56], "PBEsol": [4.53, 4.53, 4.56], "LDA": [4.54, 4.55, 4.58]}, "along a (the most polarisable axis in PBEsol)": {"static_permittivity's_numerical_range": {"r²SCAN+rVV10": [34.0, 36.1], "PBEsol": [38.0, 40.9], "LDA": [33.5, 35.7]}, "permittivity_between_fields_of_±1_MV_per_cm": {"r²SCAN+rVV10": 34.6, "PBEsol": 38.9, "LDA": 34.3}, "polarisation_gained_in_each_field_uC_per_cm2": {"r²SCAN+rVV10": [2.98, 2.98], "PBEsol": [3.36, 3.36], "LDA": [2.95, 2.95]}, "energy_stored_in_each_field_J_per_cm3": {"r²SCAN+rVV10": [1.48, 1.48], "PBEsol": [1.66, 1.66], "LDA": [1.46, 1.46]}}, "soft_mode_along_a_b_c_per_cm": {"r²SCAN+rVV10": [134, 139, 139], "PBEsol": [126, 135, 90], "LDA": [132, 209, 193]}, "its_share_of_the_ions'_permittivity": {"r²SCAN+rVV10": [0.16, 0.11, 0.09], "PBEsol": [0.15, 0.11, 0.11], "LDA": [0.16, 0.16, 0.17]}, "the_cell's_lowest_and_highest_optical_vibration_per_cm": {"PBEsol": [64, 804]}, "gap_eV": {"r²SCAN+rVV10": 3.29, "PBEsol": 2.89, "LDA": 2.85, "HSE06": 4.33, "dielectric-dependent hybrid": 4.82}, "dielectric-dependent_hybrid's_share_of_exact_exchange": 0.22, "space_group": {"r²SCAN+rVV10": "P-1", "PBEsol": "P-1", "LDA": "P-1"}, "a_b_c_A": {"r²SCAN+rVV10": [4.064, 4.079, 4.071], "PBEsol": [4.058, 4.077, 4.067], "LDA": [4.023, 4.042, 4.032]}, "angles_deg": {"r²SCAN+rVV10": [89.7, 90.0, 90.1], "PBEsol": [89.6, 90.0, 90.1], "LDA": [89.5, 90.0, 90.1]}, "volume_per_formula_unit_A3": {"r²SCAN+rVV10": 67.49, "PBEsol": 67.29, "LDA": 65.55}, "mean_polar_shift_of_Hf_along_a_b_c_A": {"r²SCAN+rVV10": [0.0, 0.0, 0.0], "PBEsol": [0.0, 0.0, 0.0], "LDA": [0.0, 0.0, 0.0]}, "mean_angle_at_the_anions_that_join_octahedra_deg": {"r²SCAN+rVV10": 157.5, "PBEsol": 156.4, "LDA": 155.6}, "what_explains_them_in_r²SCAN+rVV10": {"by_element": {"Sr": {"mean_bond_A": 2.684, "shortest_bond_A": 2.471, "coordination": 8.2, "largest_shift_A": 0.22, "mean_PBEsol_born_charge_along_a_b_c_e": [2.48, 2.54, 2.54]}, "Hf": {"mean_bond_A": 2.076, "shortest_bond_A": 2.04, "coordination": 6.0, "largest_shift_A": 0.0, "mean_PBEsol_born_charge_along_a_b_c_e": [5.76, 5.7, 5.76]}, "Nb": {"mean_bond_A": 1.994, "shortest_bond_A": 1.951, "coordination": 5.9, "largest_shift_A": 0.0, "mean_PBEsol_born_charge_along_a_b_c_e": [7.16, 6.53, 7.19]}, "In": {"mean_bond_A": 2.14, "shortest_bond_A": 2.114, "coordination": 5.9, "largest_shift_A": 0.0, "mean_PBEsol_born_charge_along_a_b_c_e": [3.65, 4.14, 3.62]}, "O": {"largest_shift_A": 0.43, "mean_PBEsol_born_charge_along_a_b_c_e": [-2.72, -2.71, -2.74]}}, "framework's_bonds": {"ideal": 48, "lost": 0, "new": 0}, "valence_edge": {"over_the_mean_potential_at_the_oxygen_cores_eV": 121.94, "elements'_shares": {"O": 0.86, "In": 0.09}}, "conduction_edge": {"over_the_mean_potential_at_the_oxygen_cores_eV": 125.23, "elements'_shares": {"Nb": 0.6, "Hf": 0.24, "O": 0.13}}}, "changes": {"from": "perovskite SrHfO₃, stress-free", "1000 over the mean static permittivity": {"r²SCAN+rVV10": -5.1, "PBEsol": -4.9, "LDA": -3.9, "methods_agree_on_the_sign": "yes"}, "the permittivity between fields of ±1 MV/cm along the most polarisable axis": {"r²SCAN+rVV10": 6.5, "PBEsol": 7.5, "LDA": 5.1, "methods_agree_on_the_sign": "yes"}, "the gap, in eV": {"r²SCAN+rVV10": -1.49, "PBEsol": -1.29, "LDA": -1.29, "HSE06": -1.53, "dielectric-dependent hybrid": -1.57, "methods_agree_on_the_sign": "yes"}}, "r²SCAN+rVV10_structure": {"cell_A": [[8.129, -0.005, -0.001], [-0.005, 8.158, 0.018], [-0.001, 0.018, 8.141]], "fractional_positions": {"Sr": "0.9996 0.0118 0.0093; 0.0013 0.0076 0.5160; 0.0012 0.5135 0.0148; 0.0027 0.5228 0.5135; 0.4973 0.9772 0.9865; 0.4988 0.9865 0.4852; 0.4987 0.4924 0.9840; 0.5004 0.4882 0.4907", "Hf": "0.2500 0.2500 0.2500; 0.2500 0.7500 0.2500; 0.7500 0.2500 0.2500; 0.7500 0.2500 0.7500; 0.7500 0.7500 0.2500; 0.7500 0.7500 0.7500", "Nb": "0.2500 0.2500 0.7500", "In": "0.2500 0.7500 0.7500", "O": "0.2193 0.2827 0.9941; 0.0008 0.2055 0.2730; 0.2876 0.0019 0.2172; 0.2807 0.2173 0.5059; 0.0060 0.2781 0.7137; 0.2144 0.0155 0.7824; 0.2907 0.7159 0.0049; 0.9994 0.7772 0.2054; 0.2124 0.4981 0.2828; 0.2093 0.7841 0.4951; 0.9953 0.7068 0.7804; 0.2856 0.4845 0.7176; 0.7832 0.2848 0.9991; 0.4992 0.2945 0.2270; 0.7123 0.0003 0.2153; 0.7168 0.2152 0.5009; 0.4940 0.2219 0.7863; 0.7866 0.0018 0.7838; 0.7117 0.7163 0.0007; 0.5006 0.7228 0.2946; 0.7877 0.4997 0.2847; 0.7883 0.7837 0.4993; 0.5047 0.7932 0.7196; 0.7134 0.4982 0.7162"}}, "run_times": ["a search with the learned potential PET-MAD (40 atoms): 267 s on 16 vCPUs (AMD EPYC).", "PBEsol relaxation in VASP, 3 runs (40 atoms): 262 to 590 s each on 32 vCPUs (AMD EPYC).", "PBEsol forces on displaced atoms in VASP, 8 runs (40 atoms): 1,243 to 3,148 s each on 32 vCPUs (AMD EPYC, Intel Xeon).", "r²SCAN+rVV10 relaxation in VASP (40 atoms): 1,413 s on 32 vCPUs (Intel Xeon).", "PBEsol permittivity and Born charges by perturbation theory in VASP, 2 runs (40 atoms): 3,839 to 4,767 s each on 32 vCPUs (Intel Xeon).", "r²SCAN+rVV10 forces on displaced atoms in VASP, 5 runs (40 atoms): 708 to 1,363 s each on 32 vCPUs (AMD EPYC, Intel Xeon).", "r²SCAN+rVV10 relaxation under constant forces in VASP (40 atoms): 1,048 s on 32 vCPUs (Intel Xeon).", "r²SCAN+rVV10 levels on a fine mesh in VASP (40 atoms): 961 s on 32 vCPUs (AMD EPYC).", "PBEsol relaxation under constant forces in VASP (40 atoms): 319 s on 32 vCPUs (Intel Xeon).", "PBEsol levels on a fine mesh in VASP, 2 runs (40 atoms): 417 to 634 s each on 32 vCPUs (Intel Xeon).", "LDA relaxation in VASP (40 atoms): 952 s on 32 vCPUs (Intel Xeon).", "LDA forces on displaced atoms in VASP, 5 runs (40 atoms): 206 to 1,145 s each on 32 vCPUs (AMD EPYC, Intel Xeon).", "LDA permittivity and Born charges by perturbation theory in VASP (40 atoms): 3,616 s on 32 vCPUs (AMD EPYC).", "LDA relaxation under constant forces in VASP (40 atoms): 205 s on 32 vCPUs (Intel Xeon).", "LDA levels on a fine mesh in VASP (40 atoms): 1,152 s on 32 vCPUs (AMD EPYC).", "HSE06 single point in VASP (40 atoms): 1,345 s on 32 vCPUs (AMD EPYC).", "dielectric-dependent hybrid single point in VASP (40 atoms): 1,666 s on 32 vCPUs (AMD EPYC)."]}